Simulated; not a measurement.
{"formula": "BaV10O15", "space_group": "Cmce", "property": "phonon spectrum", "method": {"name": "harmonic phonons by finite displacements in r²SCAN+U", "program": "The DFT code for the forces and phonopy 4.13 for the interpolation, with our own scripts for the force constants and sums", "known_error": "In our tests of r²SCAN on magnetic insulators, mostly with a U, the highest optical frequency at Γ, without any longitudinal shift, was typically 1% from the measured one and at worst 35% (17 crystals), and the entropy, which lacks the spins' part, up to 22% too low (4)."}, "notes": ["The force constants are from frozen waves at 8 distinct wavevectors, on a superlattice that is at least 15 Å across.", "Its magnetic state has less symmetry than its space group, as has any distortion that comes with it, which can split modes, and where it makes two kinds of one named point, the softer is listed.", "The LO–TO splitting is from Born charges and ε∞ found by perturbation theory with PBEsol+U, on the crystal as relaxed in PBEsol+U, with a U of 2.4 eV on V, so the longitudinal modes and the highest frequency are less sure than the rest.", "The optical frequencies at Γ are without the shift of the longitudinal modes.", "The sums over the modes are given whether or not the crystal survives to each temperature, and leave out anharmonicity, thermal expansion and the spins' part.", "An instability between the calculated wavevectors could be missed, as could a weak one to a uniform strain.", "The Debye temperature is that of a Debye spectrum with the same mean frequency, and can lie far from the usual one, which rests on the sound waves.", "The dispersion's lines are in the reciprocal axes of the conventional cell, and run from Γ up to the wave that doubles the primitive cell. A point with * is interpolated, which is least sure for the lowest branches, and can make a real mode imaginary. At ζ = 0 the longitudinal modes have their shift for that direction. The moments make some equivalent directions unlike. Each line is only one of those, and its indices don't say which. Only the lowest and the highest modes are listed, and … stands for the rest.", "Wavevectors q are in the reciprocal axes of the conventional cell.", "The remaining notes are on the crystal's structure and ground state.", "In our tests on oxides, the gap in r²SCAN with a U missed measured ones by 0.5 eV on average, and was about as often too wide as too narrow.", "r²SCAN+U can choose the wrong magnetic order, or give one to a crystal that really has none."], "caution": "The crystal's structure or ground state is in some doubt; see the notes after the results.", "values": {"has_imaginary_modes": false, "highest_frequency_cm-1": 663, "optical_frequencies_at_gamma_cm-1": [74, 75, 78, 82, 90, 91, 149, 151, 151, 155, 167, 176, 177, 178, 182, 183, 184, 188, 189, 189, 189, 192, 201, 207, 210, 214, 215, 215, 221, 228, 230, 232, 234, 240, 242, 251, 252, 255, 257, 258, 258, 267, 270, 274, 282, 285, 286, 287, 290, 291, 293, 297, 302, 306, 307, 309, 315, 317, 317, 329, 331, 337, 340, 340, 345, 350, 350, 357, 361, 370, 371, 383, 383, 384, 387, 390, 390, 393, 400, 400, 409, 412, 419, 420, 422, 423, 424, 425, 429, 433, 436, 439, 439, 444, 447, 450, 453, 453, 455, 458, 460, 461, 464, 464, 465, 467, 469, 470, 477, 478, 482, 488, 492, 496, 506, 508, 508, 514, 515, 519, 523, 527, 529, 532, 533, 533, 538, 540, 540, 540, 543, 546, 550, 551, 558, 563, 570, 571, 575, 587, 589, 596, 600, 602, 607, 610, 615, 616, 620, 636, 637, 645, 649], "highest_longitudinal_frequency_at_gamma_cm-1": 663, "frequencies_at_zone_boundary_cm-1": {"q = (0, 0, 1/2)": [66, 66, 68, 68, 84, 84, 94, 94, 98, 98, 132, 132, 164, 164, 170, 170, 175, 175, 183, 183, 193, 193, 197, 197, 203, 203, 204, 204, 212, 212, 224, 224, 227, 227, 236, 236, 241, 241, 248, 248, 250, 250, 265, 265, 267, 267, 271, 271, 286, 286, 289, 289, 294, 294, 301, 301, 311, 311, 313, 313, 320, 320, 328, 328, 335, 335, 352, 352, 355, 355, 358, 358, 371, 371, 379, 379, 381, 381, 394, 394, 397, 397, 402, 402, 419, 419, 421, 421, 424, 424, 429, 429, 436, 436, 440, 440, 443, 443, 448, 448, 452, 452, 462, 462, 464, 464, 466, 466, 470, 470, 476, 476, 479, 479, 488, 488, 508, 508, 510, 510, 518, 518, 519, 519, 530, 530, 534, 534, 537, 537, 541, 541, 544, 544, 549, 549, 560, 560, 570, 570, 583, 583, 592, 592, 602, 602, 609, 609, 617, 617, 619, 619, 639, 639, 651, 651], "q = (1/2, 1/2, 0)": [69, 69, 76, 76, 79, 79, 100, 100, 112, 112, 152, 152, 161, 161, 162, 162, 172, 172, 179, 179, 184, 184, 194, 194, 200, 200, 205, 205, 213, 213, 218, 218, 232, 232, 237, 237, 240, 240, 245, 245, 256, 256, 262, 262, 267, 267, 268, 268, 282, 282, 285, 285, 293, 293, 301, 301, 307, 307, 317, 317, 327, 327, 329, 329, 340, 340, 342, 342, 360, 360, 362, 362, 367, 367, 381, 381, 384, 384, 388, 388, 397, 397, 404, 404, 418, 418, 425, 425, 428, 428, 430, 430, 437, 437, 439, 439, 443, 443, 449, 449, 453, 453, 456, 456, 463, 463, 468, 468, 468, 468, 475, 475, 481, 481, 490, 490, 500, 500, 510, 510, 513, 513, 514, 514, 530, 530, 534, 534, 538, 538, 540, 540, 547, 547, 554, 554, 565, 565, 566, 566, 582, 582, 582, 582, 600, 600, 610, 610, 614, 614, 624, 624, 644, 644, 658, 658], "q = (1, 0, 0)": [71, 72, 75, 79, 80, 83, 111, 112, 129, 132, 133, 136, 147, 150, 174, 176, 177, 183, 184, 186, 187, 188, 191, 192, 193, 203, 206, 207, 208, 210, 213, 216, 219, 226, 233, 236, 238, 240, 245, 246, 247, 252, 252, 256, 259, 269, 271, 276, 277, 280, 280, 285, 298, 298, 301, 306, 307, 311, 311, 324, 324, 328, 330, 339, 340, 344, 348, 350, 354, 360, 361, 361, 364, 366, 368, 372, 374, 380, 392, 393, 401, 405, 406, 412, 415, 416, 416, 421, 424, 431, 431, 432, 437, 437, 440, 443, 444, 445, 448, 451, 453, 458, 459, 461, 463, 466, 469, 470, 470, 473, 475, 475, 476, 478, 481, 488, 492, 499, 501, 506, 506, 515, 524, 526, 527, 531, 532, 537, 538, 539, 540, 544, 544, 552, 554, 555, 558, 564, 569, 574, 575, 579, 584, 588, 598, 603, 608, 611, 616, 617, 618, 620, 638, 647, 651, 662], "q = (1/2, 1/2, 1/2)": [71, 71, 76, 76, 87, 87, 99, 99, 105, 105, 134, 134, 148, 148, 179, 179, 185, 185, 190, 190, 193, 193, 197, 197, 201, 201, 206, 206, 214, 214, 218, 218, 218, 218, 235, 235, 237, 237, 246, 246, 249, 249, 257, 257, 260, 260, 269, 269, 270, 270, 297, 297, 297, 297, 302, 302, 308, 308, 319, 319, 325, 325, 333, 333, 339, 339, 350, 350, 360, 360, 361, 361, 364, 364, 379, 379, 381, 381, 391, 391, 399, 399, 403, 403, 420, 420, 423, 423, 427, 427, 432, 432, 433, 433, 440, 440, 443, 443, 446, 446, 451, 451, 456, 456, 462, 462, 467, 467, 468, 468, 475, 475, 481, 481, 494, 494, 500, 500, 510, 510, 510, 510, 516, 516, 532, 532, 537, 537, 539, 539, 541, 541, 548, 548, 553, 553, 565, 565, 565, 565, 580, 580, 585, 585, 609, 609, 612, 612, 616, 616, 616, 616, 637, 637, 654, 654], "q = (1, 0, 1/2)": [73, 73, 76, 76, 84, 84, 125, 125, 129, 129, 135, 135, 152, 152, 155, 155, 165, 165, 166, 166, 186, 186, 202, 202, 208, 208, 210, 210, 217, 217, 228, 228, 229, 229, 236, 236, 240, 240, 243, 243, 249, 249, 253, 253, 258, 258, 271, 271, 276, 276, 280, 280, 285, 285, 304, 304, 311, 311, 319, 319, 324, 324, 337, 337, 342, 342, 353, 353, 358, 358, 360, 360, 369, 369, 372, 372, 376, 376, 387, 387, 400, 400, 413, 413, 415, 415, 422, 422, 426, 426, 431, 431, 436, 436, 439, 439, 446, 446, 451, 451, 455, 455, 458, 458, 462, 462, 465, 465, 469, 469, 473, 473, 478, 478, 490, 490, 499, 499, 500, 500, 517, 517, 519, 519, 534, 534, 536, 536, 539, 539, 544, 544, 548, 548, 556, 556, 560, 560, 572, 572, 576, 576, 586, 586, 603, 603, 605, 605, 614, 614, 620, 620, 636, 636, 659, 659]}, "dispersion_cm-1": {"(ζ, 0, 0)": {"ζ = 0": [0, 0, 0, 74, 75, 78, 85, 90, 91, 149, 151, 151, 155, 167, 177, 178, 179, "…", 636, 637, 640, 645, 649], "ζ = 1/2*": [57, 59, 74, 76, 78, 78, 92, 95, 113, 138, 146, 150, 151, 163, 165, "…", 622, 638, 648, 648, 654], "ζ = 1": [71, 72, 75, 79, 80, 83, 111, 112, 129, 132, 133, 136, 147, 150, 174, "…", 620, 638, 647, 651, 662]}, "(0, ζ, 0)": {"ζ = 0": [0, 0, 0, 74, 76, 78, 82, 90, 95, 149, 151, 151, 155, 167, 176, 177, 178, "…", 636, 637, 645, 646, 663], "ζ = 1/2*": [59, 64, 74, 75, 78, 83, 87, 98, 125, 126, 133, 136, 157, 162, 168, "…", 631, 643, 650, 650, 662], "ζ = 1": [71, 72, 75, 79, 80, 83, 111, 112, 129, 132, 133, 136, 147, 150, 174, "…", 620, 638, 647, 651, 662]}, "(0, 0, ζ)": {"ζ = 0": [0, 0, 0, 75, 75, 79, 82, 91, 95, 149, 151, 151, 155, 167, 176, 177, 178, 182, "…", 634, 637, 643, 645, 649], "ζ = 1/4*": [39, 39, 62, 74, 77, 78, 83, 91, 96, 123, 123, 165, 165, 170, 173, 173, "…", 631, 636, 643, 646, 652], "ζ = 1/2": [66, 66, 68, 68, 84, 84, 94, 94, 98, 98, 132, 132, 164, 164, 170, 170, 175, 175, 183, 183, 193, 193, 197, 197, 203, 203, 204, 204, 212, 212, "…", 609, 609, 617, 617, 619, 619, 639, 639, 651, 651]}}, "density_of_states": {"bin_width_cm-1": 40, "percent_of_modes": [0, 3, 3, 3, 7, 8, 8, 7, 7, 7, 9, 12, 6, 9, 5, 5, 2]}, "mean_frequency_cm-1": 374, "mean_frequency_by_element_cm-1": {"Ba": 83, "V": 288, "O": 451}, "debye_temperature_of_the_mean_frequency_K": 718, "widest_gap_cm-1": 0, "zero_point_energy_meV_per_atom": 69.6, "vibrational_free_energy_meV_per_atom": {"50 K": 69, "100 K": 69, "200 K": 62, "298 K": 48, "600 K": -29, "1000 K": -186}, "vibrational_entropy_J_per_K_mol_atoms": {"50 K": 0.7, "100 K": 3.1, "200 K": 9.9, "298 K": 16.6, "600 K": 31.5, "1000 K": 43.6}, "isochoric_heat_capacity_J_per_K_mol_atoms": {"50 K": 1.6, "100 K": 5.9, "200 K": 14.3, "298 K": 18.8, "600 K": 23.1, "1000 K": 24.3}, "isochoric_specific_heat_at_298_K_J_per_g_K": 0.551, "mean_on_site_force_constant_N_per_m": {"Ba": 65, "V": 292, "O": 206}, "rms_displacement_along_one_axis_at_298_K_Å": {"Ba": 0.094, "V": 0.059, "O": 0.068}, "rms_displacement_along_one_axis_at_0_K_Å": {"Ba": 0.04, "V": 0.037, "O": 0.052}, "rms_displacement_by_axis_at_298_K_Å": {"Ba": {"a": 0.097, "b": 0.094, "c": 0.092}, "V": {"a": 0.059, "b": 0.059, "c": 0.058}, "O": {"a": 0.068, "b": 0.068, "c": 0.069}}}, "structure": {"cell": {"a": 11.58, "b": 10.174, "c": 9.547}, "sites": [["Ba", "4a", 0, 0, 0], ["V", "8f", 0, 0.1773, 0.3687], ["V", "16g", 0.1248, 0.0861, 0.6416], ["V", "16g", 0.2442, 0.166, 0.1186], ["O", "4b", 0.5, 0, 0], ["O", "8d", 0.2601, 0, 0], ["O", "8e", 0.25, 0.3223, 0.25], ["O", "8f", 0, 0.1573, 0.7542], ["O", "16g", 0.123, 0.2381, 0.5032], ["O", "16g", 0.1258, 0.0866, 0.2578]], "relaxed_in": "r²SCAN+U (U = 1 eV on V)", "starting_structure": "a measured one from the Crystallography Open Database"}, "ground_state": {"method": "r²SCAN+U", "program": "dft", "energy_above_hull_meV_per_atom": 0, "magnetic_order": "antiferromagnetic", "kind_of_order_is_decided_in_this_method": false}, "notes_on_the_results": {"notes": ["The zone's boundary is listed only where a wave doubles the cell. The softest mode there has 74% of its kinetic energy on Ba and 19% on V. Ba moves furthest.", "The spectrum has no gap wider than 6 cm⁻¹.", "The forces are those of its calculated antiferromagnetic order at 0 K.", "The remaining notes are on the crystal's structure and ground state.", "The magnetic order is undecided, since the lowest states are too close to rank with confidence.", "In its magnetic order, a distortion strains the crystal by up to 0.3% and shifts atoms by up to 0.01 Å, which is averaged out in the structure that is given."]}, "run_times": {"this_property": ["r²SCAN+U single point, 85 runs (52 atoms, 128 k-points, spin-polarised): 3.9 to 9.0 min each on 16 vCPUs, summing to 8.4 h.", "r²SCAN+U single point, 276 runs (104 atoms, spin-polarised): from 5.8 min to 15 min (both of those: 64 k-points) on 32 vCPUs (AMD EPYC), summing to 38 h.", "PBEsol+U single point, 4 runs (52 atoms, spin-polarised): from 25 s (16 k-points) to 2.0 min (72 k-points) on 16 vCPUs (AMD EPYC), summing to 4.4 min.", "PBEsol+U search for the lowest filling of the orbitals (52 atoms, 6 k-points, spin-polarised, light settings): 3.8 min on 16 vCPUs (AMD EPYC).", "PBEsol+U relaxation (52 atoms, 36 k-points, spin-polarised, 6 steps): 2.1 min on 16 vCPUs (AMD EPYC).", "PBEsol+U single point with band energies, 3 runs (52 atoms, 72 k-points, spin-polarised): from 1.8 min (bands at 20 k-points) to 4.1 min (bands at 96 k-points) on 16 vCPUs (AMD EPYC), summing to 7.9 min.", "PBEsol+U DFPT permittivity and Born charges with their ground state (52 atoms, 48 k-points, further k-points of its own for the field's response, spin-polarised): 14 min on 16 vCPUs (AMD EPYC).", "phonopy, phonon spectrum and thermal properties from given force constants (52 atoms): 18 s on 4 vCPUs (AMD EPYC).", "phonopy, phonon density of states from given force constants (52 atoms): 5 s on 4 vCPUs (AMD EPYC).", "phonopy, phonon dispersion from given force constants (52 atoms): 3 s on 4 vCPUs (AMD EPYC).", "Together these used 1367 vCPU-hours."]}}